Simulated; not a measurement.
{"formula": "GaAs", "space_group": "F-43m", "property": "an insulator's quasiparticle gap, as photoemission measures it", "method": {"name": "G₀W₀, starting from the crystal as relaxed in r²SCAN", "program": "dft", "settings": {"start": "HSE06"}, "as_run": ["G₀W₀ from HSE06, by the DFT code, on the structure that r²SCAN relaxed in the DFT code, with the screening's full dependence on frequency and without spin–orbit coupling or phonons."], "by_quantity": ["band gap, least direct gap: G₀W₀ from HSE06"], "in_general": "One step of many-body perturbation theory corrects a starting functional's band edges for screened exchange and correlation. Excitons, phonons and spin–orbit coupling, which usually lower absorption edges, are left out. Started from r²SCAN it averaged 0.1 eV above 24 simple solids' measured gaps, and started from HSE06 0.3, scattering by 0.2. From r²SCAN, shallow filled d levels left gaps too narrow, by 1.4 eV in CuCl and 0.5 in ZnO, probably partly because our basis is incomplete. The DFT code calculates the quasiparticle levels. Our own scripts extrapolate them in plane waves and k-points, interpolate the corrections onto the crystal's denser bands, and for heavy atoms may estimate spin–orbit coupling from its effect in r²SCAN."}, "notes": ["G₀W₀ from HSE06, by the DFT code, on the structure that r²SCAN relaxed in the DFT code, with the screening's full dependence on frequency and without spin–orbit coupling or phonons."], "structure": {"cell": {"a": 5.666}, "sites": [["Ga", "4a", 0, 0, 0], ["As", "4c", 0.25, 0.25, 0.25]], "relaxed_in": "r²SCAN", "starting_structure": "a measured one from the Crystallography Open Database"}, "values": {"band_gap_by_G₀W₀_from_HSE06_in_eV": 1.66, "least_direct_gap_by_G₀W₀_from_HSE06_in_eV": 1.66, "excess_of_the_least_direct_gap_over_the_band_gap_by_G₀W₀_from_HSE06_in_eV": 0}, "notes_on_the_results": {"notes": ["Band gap by G₀W₀: 1.66 eV, direct, at Γ.", "In HSE06, G₀W₀'s two edge states lie 1.36 eV apart. With bare exact exchange in place of HSE06's exchange and correlation they would lie 6.3 eV apart, so screening takes back 4.6 eV. The quasiparticles' weights Z are 0.79 at the top and 0.80 at the bottom.", "Convergence: 343 k-points, with the screening and the empty bands cut off at 100 eV, give an unconverged 1.74 eV. Extrapolating the mesh, from 128 and 343 points, changes that by +0.03 eV. Extrapolating the basis, by runs with harder PAW files and cutoffs of up to 600 eV on a coarser mesh, from r²SCAN, changes it by −0.11 eV. The numerical error is about ±0.07 eV, mostly from the basis.", "Spin–orbit coupling narrows r²SCAN's gap by 0.10 eV."], "on_the_method": {"caveats": ["The numerical error is about ±0.07 eV, mostly from the basis."], "uncertainty_of_the_calculation": {"band gap": "0.07 eV"}}}, "run_times": {"this_calculation": ["G₀W₀@HSE06 quasiparticle energies with their ground state, 2 runs (2 atoms, 117 bands, 100 eV screening cutoff): 2.8 min (7×7×7 k-mesh) and 3.7 min (128 k-points) on 4 vCPUs (Intel Xeon).", "G₀W₀@r²SCAN quasiparticle energies with their ground state, 4 runs (2 atoms, 2×2×2 k-mesh): from 8 s (117 bands, 100 eV screening cutoff) to 3.4 min (1,536 bands, 600 eV screening cutoff) on 4 vCPUs (Intel Xeon), summing to 6.5 min.", "r²SCAN single point with band energies (2 atoms, 8×8×8 k-mesh, bands at 26 k-points): 2 s on 4 vCPUs (Intel Xeon).", "r²SCAN+SOC single point with band energies (2 atoms, 7×7×7 k-mesh, with a search for the band edges over many further k-points): 8 s on 4 vCPUs (Intel Xeon).", "Together these used 52 vCPU-minutes."]}}